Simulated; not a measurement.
{"fragment": "Al(CH3CH(CH2)CH3)", "formula": "AlC4H9", "abbreviations": {"CH3CH(CH2)CH3": "isobutyl, C4H9"}, "face": "θ-CuAl₂(101)", "about": "Part of a network of reactions for the thermal atomic layer deposition of CuAl2 on itself. The slab was cut from the crystal at rev-vdW-DF2's lattice (a = 6.044, c = 4.870 Å), and is 6.3 Å thick, with its lowest 42% of atoms held and Al and Cu outermost. In rev-vdW-DF2 its surface energy is 20% above that of the lowest face that was tried, (001), at chemical potentials midway between those of the film's equilibria with its two neighbouring solids. In rev-vdW-DF2's tests of this slab with Cl, CO and an adatom, a finer k-mesh than the energies' moved an energy of adsorption by up to 0.03 eV (2.5%), a wider cell (where the site was the same) by 0.01 eV (1.1%), and more held layers by 0.11 eV (10.4%), where the percentages are of those energies' mean size. By rev-vdW-DF2's static energies this ending would take up more Al even at the film's Al-poor limit, so a lone fragment here binds to a face that would probably be partly covered. The film is taken to be this form of the crystal, though it may grow in another, or be amorphous.", "method": "Plane-wave PAW DFT. rev-vdW-DF2 made the structures and vibrations, from starts that learned potentials proposed, and r²SCAN+rVV10, optB88-vdW and RPBE are single points on those structures. optB88-vdW is close kin to rev-vdW-DF2, so their agreement shows little, and RPBE has no dispersion, so it binds large fragments too weakly. A star marks what is adsorbed. Each fragment is alone in its cell on a clean face, where a film that grows is crowded and rough. Energies are electronic, with no zero-point energy unless they say so. The slab is Al48Cu24, with its lowest 30 atoms held, in a cell of 1.41 nm² by 25 Å, with a dipole correction. Its k-mesh is 2×2 shifted for structures and 3×3 shifted for energies, which are extrapolated from a Gaussian smearing of 0.2 eV. Each energy had a search for lower electronic states. rev-vdW-DF2's also tested for a magnet, and the other methods have spin only where it found one. Free molecules and solids were relaxed in rev-vdW-DF2 too, in cells and meshes of their own, and each method has one cutoff for them and the slab. Atoms count as bonded within 1.22 times the sum of their covalent radii plus 0.1 Å, and hollows of different stacking aren't told apart. Wavenumbers are with the slab held still, so by the reduced mass the stretch of a bond to one of its atoms is too low, by up to about half where that atom is much the lighter.", "search": "The learned potential PET-MAD relaxed 112 starts, which were made by docking it at random sites. It then tried 96 changes to the lowest. Another learned potential relaxed 144 more starts. DFT relaxed 5 of the proposed structures.", "known_errors": ["Against 9 binding energies of H, O and small molecules on Ru, Rh and Ir, derived from measurements, the mean absolute error was 0.33 eV (29% of the mean size) in rev-vdW-DF2, 0.49 (43%) in r²SCAN+rVV10, 0.33 (29%) in optB88-vdW and 0.29 (25%) in RPBE. In rev-vdW-DF2, all of them were too strong. RPBE's error is mostly that of NH₃ and two alkanes, which it binds too weakly or not at all. In rev-vdW-DF2, 7 differences between them of over 0.2 eV (0.61 on average) were 25% off, and 100% had the right sign. So rev-vdW-DF2 missed our pass mark (0.2 eV and 25%, with differences under 50% off and 85% right in sign). Trends between faces are barely tested. No measured case had a halogen, a precursor or a large ligand, or was on Mo or a compound.", "In all 26 whole reactions that were checked against tabulated enthalpies (of metal halides, carbonyls and RuO₄), all four methods put the way from the gaseous precursor to the film too far uphill, by a mean 1.6 to 1.9 eV a molecule (47% to 57% of the mean size). Their spread doesn't show this error, and how it's shared among the steps is unknown.", "A random 75 early fragments were searched again, about three times as hard and from another seed. In rev-vdW-DF2 that found a state over 0.1 eV lower (3% of a mean formation energy) in 6 of them, by at most 0.8 eV. The larger ones among them had had about 50 to 65 starts on PET-MAD, where later ones have 112."], "first_starts_that_became_something_else_on_PET-MAD": {"Al* + CH3CH(CH2)CH3*": 6}, "formation_energy_eV": {"reaction": "Al(solid) + 4 CH4(g) → Al(CH3CH(CH2)CH3)* + 3.5 H2(g)", "rev-vdW-DF2": 1.98, "r²SCAN+rVV10": 2.17, "optB88-vdW": 1.92, "RPBE": 2.92, "range": "1.00 eV, 44% of their mean size (0.25 eV without RPBE)", "signs": "agree"}, "in_rev-vdW-DF2": {"bonded": "Al to 5 Al and 1 Cu", "bonds_to_the_slab_Å": {"Al1–Cu(s)": [2.52], "Al1–Al(s)": [2.75, 2.88, 2.88, 2.92, 3.02]}, "own_bonds_Å": {"Al1–C2": 1.99, "C2–C5": 1.53, "C5–C7": 1.53, "C5–C11": 1.53}, "bader_charge_e": 0.43, "bader_charges_e": {"Al1": 1.1, "C2": -0.66, "C5": 0.09, "C7": 0.02, "C11": 0.03}, "work_function_eV": {"clean": 4.6, "with_it": 4.44}, "d_band_centre_of_the_bonded_atoms_when_clean_eV": -3.3, "largest_move_of_a_slab_atom_Å": 0.19, "wavenumbers_cm-1": "23 37 53 92 114 123 145 198 233 263 334 371 413 600 623 804 895 929 937 983 1031 1126 1148 1179 1296 1304 1345 1362 1380 1423 1436 1448 1450 2853 2891 2909 2929 2940 2967 2990 2997 3003", "poses_and_their_eV_above_it_on_the_structures_mesh": [["Al to 5 Al and 1 Cu", 0.0], ["Al to 5 Al and 1 Cu", 0.03], ["Al to 5 Al and 1 Cu", 0.05]], "structure_Å": "Al1 0.00 0.00 0.93; C2 -0.28 -0.30 2.88; H3 0.45 0.35 3.40; H4 0.06 -1.34 3.06; C5 -1.69 -0.08 3.44; H6 -2.41 -0.64 2.81; C7 -2.08 1.40 3.39; H8 -3.10 1.55 3.77; H9 -2.05 1.79 2.36; H10 -1.39 2.00 4.00; C11 -1.81 -0.62 4.87; H12 -2.83 -0.49 5.26; H13 -1.11 -0.09 5.55; H14 -1.56 -1.70 4.91; Al(s) 0.23 0.21 -1.93; Al(s) -1.75 1.71 -0.67; Al(s) 1.26 -2.20 -0.70; Cu(s) 2.22 0.13 -0.24; Al(s) 1.02 2.36 -0.05; Al(s) -2.13 -1.65 -0.06"}, "run_times": ["a search for a fragment's poses with the learned potential PET-MAD (86 atoms): 751 s on 16 vCPUs (Intel Xeon).", "relaxations with a learned potential, and not DFT (86 atoms): 45 s on one shared H100.", "rev-vdW-DF2 relaxation of a slab, 6 runs (72 to 86 atoms): 53 to 592 s each on 16 vCPUs (AMD EPYC, Intel Xeon).", "rev-vdW-DF2 single point on a slab, with a search for lower electronic states, 3 runs (72 to 86 atoms): 18 to 505 s each on 16 vCPUs (AMD EPYC, Intel Xeon).", "r²SCAN+rVV10 single point on a slab, with a search for lower electronic states, 2 runs (72 to 86 atoms): 285 to 322 s each on 16 vCPUs (Intel Xeon).", "optB88-vdW single point on a slab, with a search for lower electronic states, 2 runs (72 to 86 atoms): 32 to 112 s each on 16 vCPUs (AMD EPYC, Intel Xeon).", "RPBE single point on a slab, with a search for lower electronic states, 2 runs (72 to 86 atoms): 27 to 39 s each on 16 vCPUs (AMD EPYC, Intel Xeon).", "rev-vdW-DF2 force constants of an adsorbate by finite differences in the DFT code, 3 runs (86 atoms): 283 to 815 s each on 16 vCPUs (AMD EPYC, Intel Xeon)."]}